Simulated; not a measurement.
{"material": "amorphous Ge₀.₇Hf₀.₃O₁.₇₁N₀.₁₉ on InP", "family": "amorphous insulators on silicon, germanium and other cubic channels", "design": {"channel": "InP", "host": "Ge", "guest": "Hf", "share": 0.3, "nitrogen": 0.1}, "what": "one periodic stack of amorphous Ge₀.₇Hf₀.₃O₁.₇₁N₀.₁₉ and InP(001), with two interfaces", "formula": "Hf16In48Ge37N12O100P40", "method": "A stack is periodic, with two abrupt interfaces on InP(001), and has no native oxide, interlayer, hydrogen or fixed charge. Both of the channel's faces end in In. The insulator has just enough extra anions to take the electrons of the faces' cut bonds. The insulator was melted and quenched between the faces by the learned potential PET-MAD, with every mass set to 25 u, under restraints that keep the channel whole, its back bonds free of anions, the anions apart and the film unpolarised. Then r²SCAN relaxed it for up to about eight steps at one k-point, with the channel's inner planes held, and lined up the two sides by the potentials at their atoms. The insulator's edges are medians over 6 cells of the glass alone, which PET-MAD quenched and r²SCAN relaxed. They are from PBE0 with 1/ε∞ of exact exchange, in one snapshot of PET-MAD's zero-point and 300 K vibrations. The channel's edges are HSE06's at r²SCAN's lattice, with the valence edge raised as spin–orbit coupling raises r²SCAN's. The code is our DFT code, but for the channel's lattice and spin–orbit shift and the glass's ε∞, which are VASP's.", "check_against_measurements": {"summary": "This method failed its check, against internal photoemission from one group on 12 channels and photoemission from seven groups on silicon. Between channels, a change in the insulator's conduction edge over the channel's valence edge was 0.68 eV off (root mean square), where 0.5 was allowed and predicting no change gives 0.70. A change of insulator was 0.69 eV off for electrons, against 0.64, and 0.87 for holes, against 0.92. Without silica, both were about twice as far off as predicting no change. Against internal photoemission, the conduction edges of insulators other than silica lay 0.5 eV too low on silicon, on average, and 0.5 eV too high on germanium. Barriers for holes were 0.7 eV too high on average, and Al₂O₃'s and HfO₂'s on silicon 0.9 to 2.3 eV too high. Nine of the alloy channels weren't compared, SiGe among them. The channel's gap, which the barrier for electrons subtracts, is unchecked, as are the density, the permittivity and the bonds.", "properties": {}}, "caveats": ["The potential feels no long-range field, and it sets where the ions near the interface end up, and so the interface's dipole. Melting eight pairs again in r²SCAN moved their mean barriers by up to 0.7 eV, and the standard errors leave that out.", "A stack has a gap if r²SCAN gives it over 0.3 eV at its one k-point. The others are averaged in, and the mean is unsound if they are the majority.", "By our own rule, a cell is partly crystallised if its cations' strongest Bragg peak is over half a perfect crystal's. Glassy ones have 0.15 to 0.4 of it, and some lie between.", "The hybrid's gaps of these glasses can miss those of real films by about 2 eV either way. Silica's is 9.9 eV against a measured 8.9 (Afanas'ev and Stesmans, 2000)."], "this_stack": {"electron_barrier_ev": 2.08, "hole_barrier_ev": 2.021, "r2scan_gap_at_one_k_point_ev": 0.05}, "mean_of_all_stacks": {"electron_barrier_ev": 1.763, "hole_barrier_ev": 2.338, "percent_with_a_gap": 60.0}, "partly_crystallised": false, "strongest_bragg_peak_of_the_cations": 0.172, "mean_atom_of_the_channel_faces": {"bonds_to_insulator_anions": 2.562, "bonds_to_insulator_cations": 0.25, "bonds_along_the_face": 0.0, "share_with_under_four_bonds": 0.0}, "largest_force_left_ev_angstrom": 0.336, "quench_ps": 13.8, "structure_from_learned_potential": {"lattice_angstrom": [[11.81, 0.0, 0.0], [0.0, 11.81, 0.0], [0.0, 0.0, 34.184]], "sites_fractional": [["In", 0.0522, 0.0314, 0.4364], ["In", 0.2669, 0.267, 0.4305], ["In", 0.0286, 0.5588, 0.4403], ["In", 0.2849, 0.7388, 0.4383], ["In", 0.4897, 0.013, 0.4267], ["In", 0.767, 0.2445, 0.4261], ["In", 0.5114, 0.496, 0.432], ["In", 0.7453, 0.7509, 0.4231], ["P", 0.1253, 0.3945, 0.3945], ["P", 0.3711, 0.1349, 0.3834], ["P", 0.1507, 0.879, 0.3934], ["P", 0.3869, 0.6198, 0.3869], ["P", 0.64, 0.3785, 0.3872], ["P", 0.8959, 0.1132, 0.3889], ["P", 0.6245, 0.889, 0.388], ["P", 0.8941, 0.6409, 0.3868], ["In", 0.0082, 0.2586, 0.3481], ["In", 0.25, 0.0001, 0.3442], ["In", 0.0176, 0.7686, 0.3465], ["In", 0.2506, 0.5024, 0.3461], ["In", 0.5084, 0.2581, 0.345], ["In", 0.7596, 0.0056, 0.3447], ["In", 0.502, 0.752, 0.345], ["In", 0.7613, 0.5105, 0.3461], ["P", 0.125, 0.125, 0.3023], ["P", 0.375, 0.375, 0.3023], ["P", 0.125, 0.625, 0.3023], ["P", 0.375, 0.875, 0.3023], ["P", 0.625, 0.125, 0.3023], ["P", 0.875, 0.375, 0.3023], ["P", 0.625, 0.625, 0.3023], ["P", 0.875, 0.875, 0.3023], ["In", 0.0, 0.0, 0.2591], ["In", 0.25, 0.25, 0.2591], ["In", 0.0, 0.5, 0.2591], ["In", 0.25, 0.75, 0.2591], ["In", 0.5, 0.0, 0.2591], ["In", 0.75, 0.25, 0.2591], ["In", 0.5, 0.5, 0.2591], ["In", 0.75, 0.75, 0.2591], ["P", 0.125, 0.375, 0.2159], ["P", 0.375, 0.125, 0.2159], ["P", 0.125, 0.875, 0.2159], ["P", 0.375, 0.625, 0.2159], ["P", 0.625, 0.375, 0.2159], ["P", 0.875, 0.125, 0.2159], ["P", 0.625, 0.875, 0.2159], ["P", 0.875, 0.625, 0.2159], ["In", 0.0, 0.25, 0.1727], ["In", 0.25, 0.0, 0.1727], ["In", 0.0, 0.75, 0.1727], ["In", 0.25, 0.5, 0.1727], ["In", 0.5, 0.25, 0.1727], ["In", 0.75, 0.0, 0.1727], ["In", 0.5, 0.75, 0.1727], ["In", 0.75, 0.5, 0.1727], ["P", 0.125, 0.125, 0.1296], ["P", 0.375, 0.375, 0.1296], ["P", 0.125, 0.625, 0.1296], ["P", 0.375, 0.875, 0.1296], ["P", 0.625, 0.125, 0.1296], ["P", 0.875, 0.375, 0.1296], ["P", 0.625, 0.625, 0.1296], ["P", 0.875, 0.875, 0.1296], ["In", 0.9919, 0.0111, 0.0873], ["In", 0.2504, 0.2478, 0.0848], ["In", 0.0006, 0.4992, 0.0874], ["In", 0.2586, 0.7409, 0.0867], ["In", 0.5041, 0.9972, 0.0848], ["In", 0.7556, 0.2458, 0.0858], ["In", 0.4977, 0.5021, 0.0863], ["In", 0.7383, 0.7604, 0.0867], ["P", 0.1216, 0.3755, 0.0446], ["P", 0.3803, 0.124, 0.0398], ["P", 0.1317, 0.8834, 0.0536], ["P", 0.3686, 0.6095, 0.0414], ["P", 0.6293, 0.3796, 0.045], ["P", 0.8845, 0.1369, 0.0415], ["P", 0.629, 0.881, 0.0376], ["P", 0.8659, 0.6277, 0.0476], ["In", 0.9973, 0.2887, 0.9906], ["In", 0.2553, 0.9854, 0.0038], ["In", 0.0004, 0.7581, 0.0162], ["In", 0.2301, 0.478, 0.9903], ["In", 0.5236, 0.2458, 0.0013], ["In", 0.7753, 0.012, 0.9926], ["In", 0.4853, 0.7484, 0.0034], ["In", 0.7516, 0.5031, 0.0029], ["O", 0.9564, 0.6875, 0.7234], ["O", 0.3188, 0.9582, 0.7412], ["O", 0.5428, 0.573, 0.8094], ["Ge", 0.1375, 0.4606, 0.6962], ["O", 0.146, 0.1721, 0.4634], ["Ge", 0.9235, 0.3154, 0.683], ["O", 0.5116, 0.847, 0.6311], ["O", 0.4484, 0.085, 0.482], ["O", 0.6492, 0.1354, 0.9785], ["Ge", 0.4696, 0.8579, 0.9181], ["Ge", 0.7577, 0.1042, 0.6707], ["O", 0.8273, 0.6134, 0.8145], ["O", 0.7742, 0.1469, 0.8911], ["Ge", 0.5193, 0.7059, 0.8375], ["O", 0.2698, 0.2555, 0.5245], ["Ge", 0.9132, 0.1754, 0.9058], ["O", 0.143, 0.9377, 0.8517], ["N", 0.7227, 0.9607, 0.6505], ["O", 0.4331, 0.3327, 0.6048], ["O", 0.9069, 0.2763, 0.4594], ["O", 0.6542, 0.3902, 0.5898], ["O", 0.3253, 0.8476, 0.9049], ["O", 0.6233, 0.1694, 0.4498], ["O", 0.3759, 0.0892, 0.8042], ["O", 0.3428, 0.8257, 0.6889], ["O", 0.0612, 0.3343, 0.7028], ["N", 0.1061, 0.9016, 0.5696], ["O", 0.415, 0.4559, 0.9007], ["N", 0.8954, 0.5165, 0.4815], ["Ge", 0.5359, 0.3334, 0.7847], ["Ge", 0.6601, 0.6831, 0.9195], ["O", 0.2801, 0.4332, 0.688], ["O", 0.1819, 0.4393, 0.8731], ["O", 0.5673, 0.8342, 0.7081], ["O", 0.5319, 0.2623, 0.9367], ["Ge", 0.3924, 0.1884, 0.842], ["Ge", 0.5108, 0.5664, 0.7569], ["O", 0.7786, 0.7374, 0.4867], ["O", 0.9123, 0.0037, 0.8356], ["O", 0.6704, 0.3831, 0.7962], ["Hf", 0.2909, 0.5563, 0.884], ["O", 0.947, 0.812, 0.6188], ["O", 0.6488, 0.5837, 0.7404], ["Ge", 0.2068, 0.8946, 0.7051], ["O", 0.441, 0.5897, 0.4771], ["O", 0.1234, 0.3707, 0.9532], ["Ge", 0.513, 0.2213, 0.4798], ["O", 0.5564, 0.7601, 0.5213], ["O", 0.9415, 0.787, 0.8586], ["Hf", 0.744, 0.5505, 0.6935], ["O", 0.3763, 0.6718, 0.85], ["N", 0.9002, 0.1623, 0.6839], ["N", 0.0506, 0.3592, 0.5198], ["O", 0.2553, 0.2185, 0.8549], ["Hf", 0.1561, 0.2925, 0.8975], ["O", 0.3694, 0.8765, 0.8126], ["Hf", 0.2633, 0.8252, 0.8523], ["Ge", 0.5259, 0.6144, 0.5182], ["O", 0.1557, 0.6516, 0.4619], ["Hf", 0.2408, 0.101, 0.7608], ["Ge", 0.0345, 0.7165, 0.892], ["O", 0.7273, 0.5706, 0.9455], ["O", 0.5051, 0.0476, 0.6871], ["O", 0.044, 0.1551, 0.8763], ["O", 0.1363, 0.6539, 0.996], ["Ge", 0.581, 0.9268, 0.6682], ["O", 0.3159, 0.823, 0.9819], ["O", 0.0511, 0.934, 0.485], ["O", 0.2975, 0.2493, 0.9264], ["O", 0.6186, 0.962, 0.5196], ["Ge", 0.1016, 0.449, 0.5613], ["O", 0.1397, 0.0276, 0.9621], ["Ge", 0.0863, 0.6756, 0.7477], ["Ge", 0.9539, 0.5163, 0.6299], ["O", 0.8365, 0.4162, 0.707], ["O", 0.1744, 0.7912, 0.7419], ["O", 0.5343, 0.2044, 0.7608], ["O", 0.8725, 0.9367, 0.5386], ["O", 0.5458, 0.3001, 0.5221], ["N", 0.2355, 0.5235, 0.5523], ["Ge", 0.913, 0.7325, 0.8094], ["O", 0.4134, 0.6716, 0.7489], ["O", 0.6978, 0.9611, 0.8381], ["Hf", 0.3224, 0.3651, 0.5661], ["O", 0.7689, 0.744, 0.6935], ["O", 0.6841, 0.2134, 0.6481], ["O", 0.5277, 0.843, 0.8698], ["Ge", 0.4071, 0.3432, 0.9332], ["O", 0.8686, 0.4068, 0.9725], ["Hf", 0.6132, 0.1078, 0.921], ["Hf", 0.796, 0.7967, 0.6352], ["O", 0.0293, 0.0315, 0.6367], ["N", 0.0899, 0.8005, 0.9334], ["O", 0.723, 0.7782, 0.5842], ["Hf", 0.7028, 0.5153, 0.8294], ["Ge", 0.0299, 0.94, 0.9482], ["O", 0.3939, 0.3917, 0.9819], ["Ge", 0.318, 0.6395, 0.5688], ["Ge", 0.6624, 0.3863, 0.5408], ["Ge", 0.067, 0.8957, 0.6222], ["O", 0.2918, 0.245, 0.7401], ["O", 0.9162, 0.9261, 0.6992], ["O", 0.4676, 0.3117, 0.8301], ["O", 0.9339, 0.1574, 0.9561], ["Ge", 0.8045, 0.9984, 0.7933], ["O", 0.8401, 0.6049, 0.6428], ["O", 0.4934, 0.9921, 0.9364], ["N", 0.8515, 0.8421, 0.7782], ["O", 0.9913, 0.532, 0.5805], ["O", 0.3393, 0.9942, 0.5393], ["O", 0.9575, 0.3233, 0.9011], ["O", 0.0505, 0.6868, 0.7977], ["Ge", 0.2567, 0.903, 0.5656], ["O", 0.4048, 0.8683, 0.458], ["O", 0.4504, 0.5707, 0.56], ["N", 0.1371, 0.0332, 0.7137], ["O", 0.14, 0.5417, 0.7396], ["O", 0.7121, 0.0999, 0.7205], ["O", 0.6172, 0.6327, 0.871], ["O", 0.1728, 0.3473, 0.5911], ["O", 0.5578, 0.7961, 0.7989], ["N", 0.6556, 0.5292, 0.5185], ["Hf", 0.8731, 0.464, 0.9165], ["O", 0.3253, 0.679, 0.6188], ["Ge", 0.1278, 0.2227, 0.5134], ["O", 0.673, 0.5952, 0.4409], ["Ge", 0.0056, 0.0482, 0.6877], ["O", 0.2971, 0.9178, 0.6146], ["Ge", 0.8679, 0.809, 0.7261], ["O", 0.1647, 0.6852, 0.8682], ["O", 0.9217, 0.3719, 0.635], ["Ge", 0.3691, 0.8086, 0.6389], ["O", 0.2704, 0.6092, 0.9397], ["O", 0.4252, 0.322, 0.454], ["Hf", 0.5172, 0.9673, 0.8232], ["O", 0.6246, 0.4811, 0.6651], ["O", 0.1388, 0.8334, 0.6617], ["O", 0.7222, 0.9746, 0.9328], ["O", 0.7591, 0.4438, 0.8766], ["O", 0.9273, 0.8975, 0.9841], ["O", 0.0754, 0.5432, 0.659], ["N", 0.4506, 0.4266, 0.7543], ["Hf", 0.5733, 0.3379, 0.639], ["Ge", 0.2101, 0.7343, 0.9599], ["O", 0.7897, 0.3263, 0.5255], ["O", 0.7691, 0.7708, 0.9045], ["O", 0.1061, 0.1073, 0.7959], ["O", 0.9743, 0.5913, 0.9074], ["Ge", 0.0553, 0.0491, 0.8385], ["Ge", 0.3732, 0.3477, 0.7155], ["Hf", 0.461, 0.9109, 0.5113], ["Ge", 0.5698, 0.0939, 0.7309], ["Hf", 0.7312, 0.8458, 0.5328], ["Ge", 0.015, 0.9725, 0.5323], ["O", 0.0481, 0.1191, 0.5375], ["O", 0.5484, 0.9835, 0.7658], ["O", 0.9492, 0.9848, 0.9087], ["O", 0.3215, 0.776, 0.5443], ["Ge", 0.7598, 0.5828, 0.4844], ["O", 0.4725, 0.2922, 0.6845], ["Hf", 0.4459, 0.8362, 0.7465], ["N", 0.534, 0.7381, 0.9437], ["Ge", 0.9086, 0.3708, 0.4986], ["Hf", 0.8045, 0.9247, 0.8841], ["O", 0.5035, 0.1021, 0.8659]]}, "structure_after_r2scan": {"lattice_angstrom": [[11.81, 0.0, 0.0], [0.0, 11.81, 0.0], [0.0, 0.0, 34.184]], "sites_fractional": [["In", 0.0484, 0.0161, 0.4375], ["In", 0.259, 0.2572, 0.4311], ["In", 0.0178, 0.5486, 0.4413], ["In", 0.2941, 0.7136, 0.443], ["In", 0.4856, 0.0076, 0.4239], ["In", 0.7593, 0.2322, 0.426], ["In", 0.5037, 0.4885, 0.4325], ["In", 0.7377, 0.7415, 0.4243], ["P", 0.1199, 0.388, 0.3956], ["P", 0.3642, 0.1312, 0.3827], ["P", 0.1506, 0.8685, 0.3944], ["P", 0.3856, 0.6122, 0.3855], ["P", 0.6368, 0.3725, 0.3882], ["P", 0.8954, 0.1073, 0.3896], ["P", 0.6243, 0.883, 0.3876], ["P", 0.8894, 0.6368, 0.3875], ["In", 0.0052, 0.2543, 0.3484], ["In", 0.2433, 0.9934, 0.3445], ["In", 0.0147, 0.7655, 0.3472], ["In", 0.2449, 0.4969, 0.3465], ["In", 0.5048, 0.2547, 0.3453], ["In", 0.7579, 0.003, 0.3448], ["In", 0.4998, 0.7494, 0.345], ["In", 0.7576, 0.5064, 0.3467], ["P", 0.125, 0.125, 0.3023], ["P", 0.375, 0.375, 0.3023], ["P", 0.125, 0.625, 0.3023], ["P", 0.375, 0.875, 0.3023], ["P", 0.625, 0.125, 0.3023], ["P", 0.875, 0.375, 0.3023], ["P", 0.625, 0.625, 0.3023], ["P", 0.875, 0.875, 0.3023], ["In", 0.0, 0.0, 0.2591], ["In", 0.25, 0.25, 0.2591], ["In", 0.0, 0.5, 0.2591], ["In", 0.25, 0.75, 0.2591], ["In", 0.5, 0.0, 0.2591], ["In", 0.75, 0.25, 0.2591], ["In", 0.5, 0.5, 0.2591], ["In", 0.75, 0.75, 0.2591], ["P", 0.125, 0.375, 0.2159], ["P", 0.375, 0.125, 0.2159], ["P", 0.125, 0.875, 0.2159], ["P", 0.375, 0.625, 0.2159], ["P", 0.625, 0.375, 0.2159], ["P", 0.875, 0.125, 0.2159], ["P", 0.625, 0.875, 0.2159], ["P", 0.875, 0.625, 0.2159], ["In", 0.0, 0.25, 0.1727], ["In", 0.25, 0.0, 0.1727], ["In", 0.0, 0.75, 0.1727], ["In", 0.25, 0.5, 0.1727], ["In", 0.5, 0.25, 0.1727], ["In", 0.75, 0.0, 0.1727], ["In", 0.5, 0.75, 0.1727], ["In", 0.75, 0.5, 0.1727], ["P", 0.125, 0.125, 0.1296], ["P", 0.375, 0.375, 0.1296], ["P", 0.125, 0.625, 0.1296], ["P", 0.375, 0.875, 0.1296], ["P", 0.625, 0.125, 0.1296], ["P", 0.875, 0.375, 0.1296], ["P", 0.625, 0.625, 0.1296], ["P", 0.875, 0.875, 0.1296], ["In", 0.9909, 0.0116, 0.0871], ["In", 0.2467, 0.2497, 0.0842], ["In", 0.9997, 0.5003, 0.0871], ["In", 0.2544, 0.7435, 0.0859], ["In", 0.4991, 0.0004, 0.0836], ["In", 0.7505, 0.2497, 0.0856], ["In", 0.493, 0.506, 0.0866], ["In", 0.7327, 0.7654, 0.0869], ["P", 0.1084, 0.3678, 0.0429], ["P", 0.3681, 0.1215, 0.0377], ["P", 0.1249, 0.8826, 0.0509], ["P", 0.3593, 0.6056, 0.0402], ["P", 0.6152, 0.3761, 0.0442], ["P", 0.8741, 0.1328, 0.0411], ["P", 0.6209, 0.8812, 0.0363], ["P", 0.8584, 0.6275, 0.0493], ["In", 0.9767, 0.2711, 0.9898], ["In", 0.2418, 0.9842, 0.9985], ["In", 0.9872, 0.7577, 0.0154], ["In", 0.2171, 0.4677, 0.9898], ["In", 0.5049, 0.2484, 0.9987], ["In", 0.7601, 0.0174, 0.9901], ["In", 0.4705, 0.7508, 0.0028], ["In", 0.7413, 0.5039, 0.006], ["O", 0.9251, 0.6478, 0.7246], ["O", 0.283, 0.9249, 0.7425], ["O", 0.5165, 0.5663, 0.8121], ["Ge", 0.1224, 0.4234, 0.6964], ["O", 0.1381, 0.1606, 0.4645], ["Ge", 0.9019, 0.2846, 0.6861], ["O", 0.5034, 0.8106, 0.6356], ["O", 0.4371, 0.077, 0.4819], ["O", 0.6271, 0.1338, 0.9766], ["Ge", 0.4463, 0.8575, 0.9165], ["Ge", 0.7337, 0.0759, 0.6756], ["O", 0.8026, 0.5853, 0.817], ["O", 0.7384, 0.1355, 0.8866], ["Ge", 0.4976, 0.7059, 0.8381], ["O", 0.2473, 0.2144, 0.5347], ["Ge", 0.8688, 0.1845, 0.9032], ["O", 0.1132, 0.9269, 0.8501], ["N", 0.7026, 0.934, 0.6551], ["O", 0.4053, 0.2779, 0.6191], ["O", 0.8788, 0.255, 0.4677], ["O", 0.6125, 0.3681, 0.5911], ["O", 0.3028, 0.8521, 0.9023], ["O", 0.6081, 0.1541, 0.4445], ["O", 0.3317, 0.0708, 0.8095], ["O", 0.3216, 0.801, 0.6888], ["O", 0.0428, 0.2998, 0.7038], ["N", 0.0861, 0.8813, 0.5706], ["O", 0.4037, 0.4639, 0.8976], ["N", 0.8824, 0.5015, 0.4816], ["Ge", 0.4904, 0.3051, 0.7947], ["Ge", 0.6399, 0.6841, 0.9203], ["O", 0.2665, 0.3908, 0.688], ["O", 0.1627, 0.4227, 0.8721], ["O", 0.5481, 0.8103, 0.7122], ["O", 0.5201, 0.2631, 0.9328], ["Ge", 0.3351, 0.1648, 0.8522], ["Ge", 0.4889, 0.5418, 0.7604], ["O", 0.7646, 0.7243, 0.4883], ["O", 0.8929, 0.9956, 0.8313], ["O", 0.6175, 0.3593, 0.812], ["Hf", 0.2672, 0.5479, 0.8815], ["O", 0.9178, 0.7852, 0.6209], ["O", 0.6296, 0.5475, 0.7446], ["Ge", 0.1825, 0.8663, 0.7032], ["O", 0.4249, 0.5874, 0.4765], ["O", 0.1152, 0.3257, 0.9521], ["Ge", 0.5077, 0.2099, 0.478], ["O", 0.5348, 0.7538, 0.521], ["O", 0.9214, 0.7692, 0.8562], ["Hf", 0.7222, 0.5184, 0.697], ["O", 0.3553, 0.6702, 0.8519], ["N", 0.8747, 0.1328, 0.6895], ["N", 0.0405, 0.3402, 0.5216], ["O", 0.184, 0.1533, 0.8579], ["Hf", 0.119, 0.2801, 0.8953], ["O", 0.3453, 0.8609, 0.8111], ["Hf", 0.2383, 0.8185, 0.8514], ["Ge", 0.5073, 0.607, 0.5191], ["O", 0.1518, 0.6356, 0.4607], ["Hf", 0.2127, 0.0716, 0.7606], ["Ge", 0.0143, 0.7096, 0.8918], ["O", 0.7115, 0.5779, 0.9486], ["O", 0.4777, 0.0236, 0.6843], ["O", 0.9911, 0.1558, 0.8729], ["O", 0.1206, 0.6453, 0.9967], ["Ge", 0.5598, 0.902, 0.6727], ["O", 0.2973, 0.8156, 0.9792], ["O", 0.0354, 0.9138, 0.4849], ["O", 0.3008, 0.2437, 0.9035], ["O", 0.6127, 0.9556, 0.5205], ["Ge", 0.083, 0.4106, 0.5678], ["O", 0.1163, 0.028, 0.959], ["Ge", 0.0608, 0.6399, 0.7461], ["Ge", 0.9314, 0.4838, 0.6326], ["O", 0.8177, 0.3864, 0.7103], ["O", 0.1394, 0.76, 0.7379], ["O", 0.521, 0.1716, 0.7756], ["O", 0.8579, 0.9159, 0.5403], ["O", 0.5607, 0.2744, 0.5197], ["N", 0.2304, 0.4627, 0.5671], ["Ge", 0.8935, 0.6983, 0.8108], ["O", 0.3941, 0.6464, 0.7488], ["O", 0.6802, 0.9517, 0.8308], ["Hf", 0.2805, 0.3005, 0.5836], ["O", 0.7415, 0.7114, 0.6941], ["O", 0.6692, 0.1843, 0.649], ["O", 0.5097, 0.8474, 0.8686], ["Ge", 0.3961, 0.3405, 0.9245], ["O", 0.8569, 0.406, 0.9749], ["Hf", 0.581, 0.101, 0.9203], ["Hf", 0.7657, 0.7692, 0.6357], ["O", 0.9903, 0.0043, 0.6369], ["N", 0.0714, 0.7912, 0.9335], ["O", 0.7, 0.7561, 0.5838], ["Hf", 0.6684, 0.5012, 0.8353], ["Ge", 0.0109, 0.9318, 0.9465], ["O", 0.3654, 0.371, 0.9741], ["Ge", 0.3034, 0.5919, 0.5755], ["Ge", 0.6492, 0.3775, 0.5431], ["Ge", 0.0371, 0.8718, 0.6214], ["O", 0.2757, 0.2134, 0.7421], ["O", 0.8963, 0.8962, 0.7031], ["O", 0.3907, 0.2921, 0.8327], ["O", 0.8886, 0.1517, 0.9526], ["Ge", 0.7929, 0.9506, 0.7958], ["O", 0.8161, 0.571, 0.6445], ["O", 0.4629, 0.9881, 0.9395], ["N", 0.8287, 0.8066, 0.7778], ["O", 0.9757, 0.502, 0.5838], ["O", 0.3125, 0.9343, 0.5342], ["O", 0.9263, 0.3268, 0.9016], ["O", 0.0273, 0.6505, 0.7965], ["Ge", 0.2341, 0.8498, 0.565], ["O", 0.4078, 0.8568, 0.4544], ["O", 0.4429, 0.5574, 0.5613], ["N", 0.1153, 0.0062, 0.7111], ["O", 0.124, 0.5092, 0.7387], ["O", 0.6716, 0.0852, 0.7234], ["O", 0.5959, 0.6327, 0.8721], ["O", 0.1224, 0.2978, 0.6008], ["O", 0.5348, 0.7906, 0.7979], ["N", 0.6365, 0.5168, 0.5179], ["Hf", 0.845, 0.4682, 0.92], ["O", 0.3213, 0.6372, 0.6247], ["Ge", 0.1103, 0.2001, 0.5149], ["O", 0.6623, 0.5863, 0.4414], ["Ge", 0.9807, 0.0202, 0.6884], ["O", 0.2956, 0.8755, 0.6106], ["Ge", 0.8437, 0.7748, 0.7251], ["O", 0.1427, 0.6761, 0.8671], ["O", 0.895, 0.3403, 0.638], ["Ge", 0.3594, 0.7734, 0.6401], ["O", 0.2446, 0.5962, 0.9377], ["O", 0.4175, 0.3143, 0.4557], ["Hf", 0.4815, 0.9707, 0.8185], ["O", 0.6002, 0.4453, 0.67], ["O", 0.1209, 0.8107, 0.6579], ["O", 0.6932, 0.9696, 0.931], ["O", 0.7232, 0.4387, 0.8841], ["O", 0.9103, 0.897, 0.9837], ["O", 0.0575, 0.5077, 0.6603], ["N", 0.4263, 0.4011, 0.7585], ["Hf", 0.5586, 0.3052, 0.6414], ["Ge", 0.1913, 0.723, 0.9598], ["O", 0.7913, 0.3406, 0.539], ["O", 0.7495, 0.7697, 0.9035], ["O", 0.0715, 0.0923, 0.7908], ["O", 0.9562, 0.5841, 0.908], ["Ge", 0.0438, 0.0522, 0.8384], ["Ge", 0.3579, 0.3174, 0.7203], ["Hf", 0.4557, 0.9101, 0.5073], ["Ge", 0.5231, 0.1026, 0.7278], ["Hf", 0.7155, 0.832, 0.5338], ["Ge", 0.9992, 0.951, 0.5324], ["O", 0.0207, 0.0995, 0.5357], ["O", 0.496, 0.9764, 0.7605], ["O", 0.9274, 0.963, 0.9062], ["O", 0.2613, 0.7107, 0.5479], ["Ge", 0.7471, 0.5696, 0.4852], ["O", 0.4743, 0.2386, 0.6993], ["Hf", 0.419, 0.8144, 0.7475], ["N", 0.5133, 0.7401, 0.9428], ["Ge", 0.8957, 0.3597, 0.503], ["Hf", 0.7794, 0.9239, 0.8841], ["O", 0.4685, 0.0896, 0.8672]]}, "definitions": "The barrier for holes is the channel's valence edge less the insulator's, and that for electrons is the insulator's conduction edge less the channel's. By our own rule, the glass's valence edge passes over one filled level for every 20 anions, which in oxides usually puts it 0.2 to 0.7 eV under the highest, and with nitrogen can put it further. Its conduction edge passes over up to as many empty levels that are spread over fewer than ten atoms.", "run_times": ["r²SCAN and HSE06 on the channel's crystal in our DFT code (8 atoms): 28 s on 16 vCPUs (AMD EPYC).", "melt, quench and vibrations of the glass with PET-MAD, 6 runs (116 atoms): 2,108 to 3,482 s each on 4 vCPUs (AMD EPYC).", "r²SCAN relaxation of the glass in our DFT code, 6 runs (116 atoms): 373 to 1,327 s each on 16 vCPUs (AMD EPYC, Intel Xeon).", "levels of the glass in our DFT code, once with HSE06 and twice with dielectric-dependent PBE0, 6 runs (116 atoms): 605 to 1,160 s each on 16 vCPUs (AMD EPYC, Intel Xeon).", "melt and quench of the insulator on the channel with PET-MAD, 10 runs (253 atoms): 965 to 2,109 s each on 16 vCPUs (AMD EPYC).", "r²SCAN relaxation of the stack in our DFT code, 10 runs (253 atoms): 334 to 861 s each on 16 vCPUs (AMD EPYC, Intel Xeon)."]}